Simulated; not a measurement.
{"formula": "LuSi", "space_group": "Cmcm", "property": "relaxed structure and ground state", "method": {"name": "r²SCAN", "program": "ABINIT 10.8.3", "in_general": "The crystal is relaxed with density functional theory in ABINIT, a plane-wave PAW code, using r²SCAN, a meta-GGA functional, with spin. DFT starts from a learned potential's guess (PET-MAD or PET-OMat) where that lies near the starting structure, and from the starting structure too where the guess goes far. A few collinear magnetic orders are tried wherever a moment survives, and the relaxation keeps the starting symmetry unless such an order lowers it. All this is at 0 K, for perfectly ordered crystals, without zero-point energy, spin–orbit coupling, a Hubbard U or long-range dispersion forces. ABINIT's PAW files are the JTH set, which was made with PBE."}, "values": {"volume_Å3_per_atom": 19.8, "density_g_per_cm3": 8.51, "formation_energy_eV_per_atom": -0.842, "band_gap_eV": 0.0, "magnetic_order": "none"}, "structure": {"cell": {"a": 4.131, "b": 10.23, "c": 3.748}, "sites": [["Lu", "4c", 0, 0.1407, 0.25], ["Si", "4c", 0, 0.4214, 0.25]], "relaxed_in": "r²SCAN", "starting_structure": "a calculated one from the Materials Project", "before_relaxation": {"space_group": "Cmcm", "cell": {"a": 4.155, "b": 10.261, "c": 3.744}, "sites": [["Lu", "4c", 0, 0.1407, 0.25], ["Si", "4c", 0, 0.4216, 0.25]]}}, "notes_on_the_results": {"notes": ["Relaxed LuSi: space group Cmcm, 4 atoms in the primitive cell, 19.80 Å³ per atom, 8.51 g/cm³", "Neighbours: Lu has 7 Si (4 at 2.86, 1 at 2.87 and 2 at 3.05 Å) and 6 Lu (2 at 3.44 and 4 at 3.57 Å). Si has 2 Si at 2.47 Å (99° apart) and 7 Lu (4 at 2.86, 1 at 2.87 and 2 at 3.05 Å).", "Formation energy: −0.842 eV per atom, from hcp Lu (space group P6_3/mmc) and Si (space group Fd-3m).", "Magnetism: no moments. No lower state came from starting with parallel spins.", "Band gap (r²SCAN): none, so it is a metal. The density of states at the Fermi level, averaged over about 0.1 eV, is 0.42 per eV per atom."]}, "run_times": {"this_calculation": ["ABINIT, r²SCAN single point, 3 runs (4 atoms, light settings): from 2.2 min (75 k-points, spin-polarised) to 8.5 min (336 k-points, spin-polarised) on 16 vCPUs, summing to 13 min.", "The learned potential PET-OMat, finite-difference Hessian to precondition DFT's relaxation, 2 runs (4 atoms): 11 to 12 s each on 4 vCPUs (AMD EPYC).", "ABINIT, r²SCAN relaxation, 2 runs (4 atoms, 3 steps): 5.0 min (240 k-points) and 9.4 min (1,408 k-points) on 16 vCPUs.", "ABINIT, r²SCAN single point with band energies (4 atoms, 576 k-points, bands at 250 k-points): 23 min on 16 vCPUs (AMD EPYC).", "Together these used 14 vCPU-hours."]}}